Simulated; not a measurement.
{"material": "amorphous Co₇₈B₂₂", "nominal_atomic_percent": {"B": 22.0, "Co": 78.0}, "how_its_cells_were_made": "The learned potential PET-OMat-S 1.0 cooled 4 melts of about 100 atoms (starting temperature 2500 to 2700 K) at 69 to 74 K/ps, with its pressure corrected to DFT's, to 45% of their starting temperature, and then to 300 K in a few ps. VASP, in r²SCAN at one k-point, with collinear spin from a ferromagnetic start, then relaxed each glass's atoms and volume at 0 K. So fast a quench leaves more disorder than a real glass has, and the composition may really crystallise or unmix.", "cell": "Number 2 of 4. One cell's values scatter about the glass's.", "atoms_in_the_cell": {"B": 22, "Co": 78}, "structure": {"method": "A learned potential's quench, relaxed in r²SCAN by VASP.", "cubic_cell_side_angstrom": 9.868, "positions_angstrom": {"B": [[0.96, 8.19, 5.87], [7.97, 0.02, 7.98], [5.69, 2.24, 8.65], [0.53, 1.52, 6.05], [6.17, 0.43, 6.13], [8.83, 0.85, 1.46], [8.19, 3.88, 0.85], [2.88, 6.75, 3.64], [3.52, 7.37, 7.43], [7.95, 8.19, 3.13], [4.15, 3.1, 1.35], [7.75, 3.19, 3.68], [6.07, 1.0, 2.87], [1.37, 6.08, 9.46], [4.29, 1.56, 2.41], [8.13, 7.82, 1.31], [5.84, 5.7, 3.53], [4.23, 1.18, 8.89], [8.17, 6.79, 6.35], [2.56, 8.66, 6.5], [3.2, 2.63, 5.28], [4.87, 3.05, 4.92]], "Co": [[2.81, 6.72, 5.7], [4.65, 1.86, 6.85], [1.95, 2.98, 1.33], [4.81, 4.94, 1.97], [7.83, 5.88, 0.42], [8.04, 4.83, 6.42], [2.28, 8.8, 2.23], [2.26, 5.29, 7.7], [4.95, 8.86, 0.36], [0.26, 3.9, 6.73], [7.18, 9.61, 1.7], [5.44, 1.52, 0.72], [4.69, 9.33, 2.6], [9.34, 4.88, 4.32], [0.28, 6.27, 6.07], [3.81, 3.13, 9.12], [2.16, 2.63, 7.12], [9.54, 5.75, 8.26], [2.97, 8.77, 4.42], [6.37, 7.3, 2.23], [9.6, 3.17, 2.69], [7.33, 4.75, 2.51], [0.99, 7.26, 3.93], [0.73, 9.83, 4.56], [4.6, 1.05, 4.45], [2.63, 0.77, 5.81], [1.9, 4.6, 5.22], [5.65, 2.99, 3.01], [9.67, 8.8, 2.25], [7.54, 1.48, 9.43], [1.47, 7.52, 7.88], [8.25, 3.87, 8.68], [5.87, 0.19, 8.18], [6.74, 1.8, 4.81], [0.94, 0.9, 1.71], [1.22, 2.5, 4.46], [2.55, 0.97, 3.3], [1.52, 6.8, 1.56], [0.15, 4.88, 0.87], [1.17, 3.74, 8.99], [8.84, 2.68, 5.28], [5.35, 6.28, 6.25], [9.06, 8.16, 7.58], [5.28, 7.77, 8.19], [3.22, 7.24, 9.54], [7.51, 2.27, 1.84], [1.58, 8.95, 0.02], [9.47, 1.85, 7.86], [0.91, 9.81, 7.3], [7.22, 2.14, 7.13], [5.57, 6.41, 0.25], [8.94, 8.21, 4.91], [3.93, 7.07, 1.98], [9.34, 9.79, 9.59], [8.52, 0.36, 6.0], [6.59, 9.24, 4.26], [4.0, 4.21, 6.41], [3.22, 0.71, 0.82], [6.03, 4.01, 7.62], [9.66, 7.4, 0.05], [6.15, 3.83, 0.28], [3.33, 3.2, 3.3], [4.92, 7.45, 4.22], [4.08, 5.18, 4.26], [1.67, 1.4, 9.14], [1.64, 4.9, 2.92], [8.62, 0.82, 3.53], [3.32, 9.42, 8.25], [7.33, 6.57, 4.49], [9.07, 6.42, 2.52], [7.06, 6.22, 8.07], [6.9, 8.34, 6.54], [4.47, 5.46, 8.41], [2.9, 5.01, 0.53], [4.6, 8.97, 6.17], [9.56, 2.43, 0.37], [7.27, 8.34, 9.39], [6.42, 4.28, 4.93]]}}, "density": {"method": "The volume that VASP's r²SCAN gave after the learned potential's quench.", "known_error": "Against 31 measured amorphous metals it was 3% high on average, and its root-mean-square error in a change was 9%.", "g_per_cm3": 8.36}}